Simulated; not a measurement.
{"formula": "YAgZnF6", "space_group": "P-31c", "property": "refractive index and optical absorption", "method": {"name": "r²SCAN by independent particles, moved to HSE06's gap, without excitons, local fields, phonons or spin–orbit coupling", "program": "dft", "known_error": "In our tests on 54 crystals with direct gaps over 1.2 eV, it missed the refractive index measured below the gap by 3% on average, while Abbe numbers were about a quarter too high, and absorption near the edge was often only half the measured."}, "notes": ["The onsets rest on HSE06's gap, which is too narrow in such halides, and leave out excitons, which lower a real edge and so take back part of that error. In our tests on five, that gap lay from 1.5 eV under the measured edge of absorption to 0.3 above it.", "The remaining notes are on the crystal's structure and ground state.", "r²SCAN puts Cu's and Ag's filled d levels too high, so such a compound's gap is typically 1 to 2 eV too narrow, and can close."], "caution": "Some of these results are doubtful; see the notes after them.", "values": {"refractive_index_at_long_wavelengths": 1.51, "electronic_permittivity": 2.28, "refractive_index_at_589_nm": 1.52, "refractive_index_at_589_nm_by_polarisation": {"across c": 1.53, "along c": 1.5}, "birefringence_at_long_wavelengths": 0.031, "birefringence_at_589_nm": 0.032, "abbe_number": 72, "onset_of_direct_absorption_at_1_per_μm_eV": 5.42, "onset_above_band_gap_eV": 0.81, "onset_of_direct_absorption_at_10_per_μm_eV": 7.81, "direct_absorption_at_589_nm_per_μm": 0, "efficiency_of_an_ideal_solar_cell_0.5_μm_thick_by_direct_absorption_percent": 0.0}, "structure": {"cell": {"a": 5.696, "c": 9.61}, "sites": [["Ag", "2b", 0, 0, 0], ["Y", "2c", "1/3", "2/3", 0.25], ["Zn", "2d", "2/3", "1/3", 0.25], ["F", "12i", 0.0195, 0.3768, 0.637]], "relaxed_in": "r²SCAN", "starting_structure": "a calculated one from the Alexandria database"}, "ground_state": {"method": "r²SCAN", "program": "dft", "energy_above_hull_meV_per_atom": 118, "magnetic_order": "none"}, "notes_on_the_results": {"notes": ["Every transition is moved up by 1.58 eV, which makes the least direct gap 4.60 eV, as in HSE06. That is also its band gap.", "The transition across r²SCAN's least direct gap, at Γ, is forbidden or nearly so: its Kane energy 2|p|²/m is under 0.01 eV. The first transition at that point whose mean Kane energy is 1 eV or more lies 2.96 eV higher.", "Direct absorption that is under 1 per μm, but can still matter in a thick piece, begins at the least direct gap of 4.60 eV.", "The polarisations' onsets lie close together: their spread, from where one reaches 1 per μm to where all do, is 0.06 eV.", "Up to 12 eV, the mean ε₂, smoothed by 0.1 eV, has peaks of 1.2 at 8.6 eV and 2.0 at 11.1 eV.", "Spin–orbit coupling, which is left out, narrows the band gap by 0.09 eV, and may move the onsets by as much."]}, "run_times": {"this_property": ["HSE06 single point with band energies (18 atoms, 32 k-points, bands at 1 k-point): 16 s on 16 vCPUs (AMD EPYC).", "r²SCAN single point with independent-particle optics (18 atoms, 75 k-points, 151 bands, k·p interpolation between the k-points): 45 s on 4 vCPUs (AMD EPYC).", "r²SCAN single point with independent-particle optics (18 atoms, 75 k-points, 1 k-point for the optics, 40 empty bands): 16 s on 4 vCPUs (AMD EPYC).", "Together these used 8.3 vCPU-minutes."]}}